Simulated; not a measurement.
{"formula": "TbScO3", "space_group": "Pnma", "property": "an insulator's quasiparticle gap, as photoemission measures it", "method": {"name": "a repeat of G₀W₀, starting from the crystal as relaxed in r²SCAN", "program": "Our DFT code for the ground state", "settings": {"start": "r²SCAN"}, "as_run": ["VASP couldn't repeat G₀W₀ from r²SCAN. VASP has no PAW file for GW of Tb."], "the_first_calculation_in_general": "One step of many-body perturbation theory corrects a starting functional's band edges for screened exchange and correlation. Excitons, phonons and spin–orbit coupling, which usually lower absorption edges, are left out. Started from r²SCAN it averaged 0.1 eV above 24 simple solids' measured gaps, and started from HSE06 0.3, scattering by 0.2. From r²SCAN, shallow filled d levels left gaps too narrow, by 1.4 eV in CuCl and 0.5 in ZnO, probably partly because our basis is incomplete. Our DFT code calculates the quasiparticle levels. Our own scripts extrapolate them in plane waves and k-points, interpolate the corrections onto the crystal's denser bands, and for heavy atoms may estimate spin–orbit coupling from its effect in r²SCAN.", "caveats": ["Our PAW files hold the 4f electrons of Tb in the core, as those of a trivalent ion, so its 4f moments and levels are left out unless a method treats that shell by name."]}, "values": {}, "structure": {"cell": {"a": 5.726, "b": 7.915, "c": 5.434}, "sites": [["Tb", "4c", 0.063, 0.25, 0.4802], ["Sc", "4a", 0, 0, 0], ["O", "4c", 0.4464, 0.25, 0.627], ["O", "8d", 0.1945, 0.5664, 0.6919]], "relaxed_in": "r²SCAN", "starting_structure": "a measured one from the Crystallography Open Database"}, "notes_on_the_results": {"notes": ["VASP couldn't repeat G₀W₀ from r²SCAN. VASP has no PAW file for GW of Tb."]}}